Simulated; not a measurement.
{"formula": "IrSbSe4", "space_group": "C2/m", "property": "Seebeck coefficient against doping and temperature", "of": {"carriers": "electrons"}, "method": {"name": "Boltzmann equation at a constant relaxation time, on HSE06's bands with spin–orbit coupling, as our own script fitted them to its levels and r²SCAN's", "program": "The DFT code and BoltzTraP2 26.3.1", "known_error": "In our tests on 16 doped crystals with gaps under 1 eV in r²SCAN, it missed 66 measured coefficients by 20 μV/K in the median, and nine in ten by under 70."}, "notes": ["BoltzTraP2 interpolated the bands from 535 k-points that symmetry leaves distinct, and misses further points near the edges by about 1 meV.", "Each mass is that of one parabolic band with as many electrons and the same conductivity or Seebeck coefficient. Those are of the electrons alone, and count the undoped crystal's own among them.", "The values without an axis are for grains of all orientations side by side. In so low a symmetry the axes are the conductivity's principal ones, which are found anew at each doping and temperature.", "While one sign of carrier conducts, the coefficient depends on how the relaxation time changes with energy, and not on its length. The second set of values has scattering in proportion to the density of states, which in doped crystals missed measurements by more, nearly always falling short, and sometimes had the wrong sign.", "The highest power factor is sought among the dopings of 10¹⁷ to 10²¹ per cm³ that give the coefficient the carriers' own sign, and leave the Fermi level within 0.5 eV of the gap.", "Doping only moves the Fermi level in the static crystal's bands, which is crude at 10²¹ per cm³. Phonon drag and polarons are left out, and whether the crystal can be so doped or so heated isn't calculated.", "The remaining notes are on the crystal's structure and ground state.", "Without spin–orbit coupling, a narrow gap in r²SCAN+rVV10 of a compound of Sb, Te, Hg or Tl can be too wide as well as too narrow."], "caution": "Some of these results are doubtful; see the notes after them.", "structure": {"cell": {"a": 13.192, "b": 3.764, "c": 6.516, "beta": 117.69}, "sites": [["Ir", "2a", 0, 0, 0], ["Sb", "2d", 0, 0.5, 0.5], ["Se", "4i", 0.1271, 0, 0.8128], ["Se", "4i", 0.3846, 0, 0.742]], "relaxed_in": "r²SCAN+rVV10", "starting_structure": "a calculated one from the Alexandria database"}, "values": {"net_doping_per_cm3": [1e+18, 1e+19, 1e+20, 1e+21], "seebeck_coefficient_microvolt_per_K": {"300 K": [-610, -416, -243, -93], "600 K": [-725, -527, -332, -148], "900 K": [-318, -560, -372, -179]}, "seebeck_coefficient_with_scattering_by_density_of_states_microvolt_per_K": {"300 K": [-418, -225, -72, -51], "600 K": [-587, -392, -207, -93], "900 K": [146, -448, -290, -137]}, "seebeck_coefficient_by_axis_microvolt_per_K": {"best conducting": {"300 K": [-639, -444, -260, -92], "600 K": [-726, -529, -332, -139], "900 K": [-197, -549, -364, -166]}, "second": {"300 K": [-578, -386, -227, -103], "600 K": [-733, -535, -342, -168], "900 K": [-534, -585, -393, -203]}, "third": {"300 K": [-612, -417, -234, -80], "600 K": [-708, -511, -315, -129], "900 K": [-277, -534, -352, -158]}}, "conductivity_over_relaxation_time_1e18_per_ohm_m_s": {"300 K": [0.038, 0.37, 3.4, 27], "600 K": [0.027, 0.27, 2.7, 23], "900 K": [0.042, 0.23, 2.3, 21]}, "conductivity_over_relaxation_time_by_axis_1e18_per_ohm_m_s": {"best conducting": {"300 K": [0.045, 0.45, 4.4, 39], "600 K": [0.037, 0.37, 3.6, 32], "900 K": [0.062, 0.31, 3.0, 27]}, "second": {"300 K": [0.043, 0.42, 3.5, 26], "600 K": [0.029, 0.29, 2.8, 25], "900 K": [0.039, 0.26, 2.5, 24]}, "third": {"300 K": [0.025, 0.25, 2.3, 16], "600 K": [0.017, 0.17, 1.6, 13], "900 K": [0.026, 0.13, 1.3, 11]}}, "undoped_seebeck_coefficient_microvolt_per_K": {"600 K": 182, "900 K": 119}, "undoped_seebeck_coefficient_with_scattering_by_density_of_states_microvolt_per_K": {"600 K": 588, "900 K": 424}, "undoped_seebeck_coefficient_by_axis_microvolt_per_K": {"best conducting": {"600 K": 436, "900 K": 263}, "second": {"600 K": -37, "900 K": -172}, "third": {"600 K": -417, "900 K": 59}}, "undoped_conductivity_over_relaxation_time_1e18_per_ohm_m_s": {"600 K": 0.00098, "900 K": 0.04}, "undoped_conductivity_over_relaxation_time_by_axis_1e18_per_ohm_m_s": {"best conducting": {"600 K": 0.0018, "900 K": 0.067}, "second": {"600 K": 0.00057, "900 K": 0.028}, "third": {"600 K": 0.00056, "900 K": 0.024}}, "undoped_carriers_of_each_sign_per_cm3": {"600 K": 1.3e+16, "900 K": 6.5e+17}, "fermi_level_above_the_conduction_band_bottom_eV": {"300 K": [-0.09, -0.03, 0.03, 0.13], "600 K": [-0.28, -0.16, -0.04, 0.11], "900 K": [-0.47, -0.31, -0.13, 0.07]}, "conductivity_mass_in_electron_masses": {"300 K": [0.74, 0.76, 0.83, 1.0], "600 K": [1.0, 1.0, 1.1, 1.2], "900 K": [1.2, 1.2, 1.2, 1.4]}, "seebeck_mass_in_electron_masses": {"300 K": [2.5, 2.5, 3.0, 3.3], "600 K": [3.0, 3.0, 3.0, 3.0], "900 K": [2.8, 2.8, 2.8, 2.7]}, "highest_power_factor_over_relaxation_time_1e10_W_per_m_K2_s": {"300 K": 27, "600 K": 52, "900 K": 66}, "doping_at_that_power_factor_per_cm3": {"300 K": 4e+20, "600 K": 7e+20, "900 K": 1e+21}, "seebeck_coefficient_at_that_power_factor_microvolt_per_K": {"300 K": -146, "600 K": -171, "900 K": -182}, "gap_of_these_bands_eV": 0.95}, "ground_state": {"method": "r²SCAN+rVV10", "program": "dft", "energy_above_hull_meV_per_atom": 0, "magnetic_order": "none"}, "notes_on_the_results": {"notes": ["The bands are r²SCAN's, corrected by a fit to HSE06's own levels at 57 k-points. Near the edges the fit misses a point that is left out of it by about 5 meV, on average.", "The bands have a gap of 0.95 eV, against a gap of 0.62 eV in r²SCAN with spin–orbit coupling. HSE06 was made self-consistent on a thin k-mesh, which can widen a narrow gap by about 0.05 eV.", "Within 0.3 eV of their bottom, the conduction bands have minima at the zone-boundary point k = (1, 0, −0.5) (one valley), at a point near k = (0.4, 0.45, 0.24) (4 valleys, 0.05 eV higher), at a point near k = (0.99, 0.42, 0) (2 valleys, 0.05 eV higher) and at Γ (one valley, 0.16 eV higher). Here k is in the reciprocal axes of the conventional cell. Valleys with a barrier of under 15 meV between them count as one.", "The undoped crystal's own electrons and holes change the coefficient by 10 μV/K or more up to 10¹⁹ per cm³ at 900 K, and the second set's often at heavier doping and lower temperature too. Those values hang on the gap, and on giving electrons and holes the same relaxation time.", "The undoped values hang on the gap, and the coefficient above all on the assumption that electrons and holes have the same relaxation time. At 600 K they hold only for a perfect crystal, since a real one's defects can outnumber so few carriers. At 300 K the gap is too wide for the sums to give them."]}, "run_times": {"this_property": ["r²SCAN single point, 2 runs (6 atoms): 7 s (60 k-points) and 9 s (288 k-points) on 4 vCPUs (AMD EPYC).", "r²SCAN single point with band energies, 2 runs (6 atoms, 160 k-points): 8 s (bands at 11 k-points) and 19 s (bands at 214 k-points) on 4 vCPUs (AMD EPYC).", "r²SCAN+SOC single point with band energies, 8 runs (6 atoms, 135 k-points): from 9 s (bands at 13 k-points) to 31 s (bands at 151 k-points) on 16 vCPUs (Intel Xeon), summing to 2.3 min.", "Gaussian-process model of a hybrid's correction to the bands, 4 runs: 1 s each on 4 vCPUs (Intel Xeon), summing to 4 s.", "HSE06+SOC single point with band energies, 3 runs (6 atoms, 36 k-points, light settings): from 52 s to 3.1 min (both of those: bands at 13 k-points) on 16 vCPUs (Intel Xeon), summing to 5.2 min.", "BoltzTraP2, band interpolation and Boltzmann transport (6 atoms, 6 bands, 535 irreducible k-points): 7 s on 4 vCPUs (Intel Xeon).", "BoltzTraP2, band interpolation and search for valleys (6 atoms, 6 bands, 535 irreducible k-points): 5 s on 4 vCPUs (Intel Xeon).", "Together these used 2.1 vCPU-hours."]}}